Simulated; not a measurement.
{"formula": "In4GaS6", "space_group": "Cc", "property": "plasma frequency and Fermi velocity", "method": {"name": "r²SCAN+rVV10", "program": "The DFT code and BoltzTraP2 26.3.1", "known_error": "In our tests on 28 metals, its plasma frequencies missed the measured ones by 13% in the median and were mostly too high, most of all in the magnets Fe and FeSn, at 1.7 and 2.6 times the measured."}, "notes": ["BoltzTraP2 interpolated the bands from 280 irreducible k-points. The sums over the Fermi surface are at 300 K, without spin–orbit coupling. The plasma frequency is Drude's, unscreened. All electrons are taken to have one mean free path λ, which isn't calculated. Correlations that make electrons heavier are left out."], "structure": {"cell": {"a": 12.628, "b": 7.362, "c": 12.495, "beta": 106.43}, "sites": [["In", "4a", 0, 0.0175, 0], ["In", "4a", 0.0157, 0.3882, 0.7347], ["In", "4a", 0.1642, 0.3273, 0.3596], ["In", "4a", 0.3182, 0.4277, 0.6923], ["Ga", "4a", 0.2657, 0.2025, 0.9521], ["S", "4a", 0.1864, 0.4251, 0.0302], ["S", "4a", 0.192, 0.0579, 0.5002], ["S", "4a", 0.2119, 0.1959, 0.7627], ["S", "4a", 0.375, 0.3174, 0.333], ["S", "4a", 0.4517, 0.1898, 0.0125], ["S", "4a", 0.4849, 0.3045, 0.6591]], "relaxed_in": "r²SCAN+rVV10", "starting_structure": "a calculated one from the Alexandria database"}, "values": {"plasma_frequency_eV": 1.72, "rms_fermi_velocity_1e5_m_per_s": 4.5, "resistivity_times_mean_free_path_1e-16_ohm_m2": 75.1, "lowest_plasma_frequency_eV": 0.3, "highest_plasma_frequency_eV": 2.52, "resistivity_times_mean_free_path_along_best_axis_1e-16_ohm_m2": 34.8, "resistivity_times_mean_free_path_along_worst_axis_1e-16_ohm_m2": null}, "ground_state": {"method": "r²SCAN+rVV10", "program": "dft", "energy_above_hull_meV_per_atom": 108, "magnetic_order": "none"}, "notes_on_the_results": {"notes": ["The plasma frequency is 2.52 eV along a, 1.55 along b and 0.30 normal to the ab plane, with a root mean square of 1.72. On their own k-mesh, these sums have 0.14 states per eV and atom at the Fermi level.", "The resistivity times λ is 34.8 × 10⁻¹⁶ Ω m² along a, 92.9 along b and 2400 normal to the ab plane, with a harmonic mean of 75.1. A product of over 999 isn't given as a value, since it is only rough, and the k-mesh's noise can make it far too low.", "The remaining notes are on the crystal's structure and ground state.", "The ground state's Fermi level lies about 0.7 eV above a gap of about 0.5 eV, with 2 electrons between them for every 22 atoms, and about 0.6 eV below a gap of about 0.6 eV, with 2 holes between them for every 22 atoms."]}, "run_times": {"this_property": ["r²SCAN+rVV10 single point with band energies, 5 runs (22 atoms, 96 k-points): from 27 s (bands at 44 k-points) to 94 s (bands at 320 k-points) on 16 vCPUs (AMD EPYC), summing to 5.4 min.", "BoltzTraP2, band interpolation and Boltzmann transport, 3 runs (22 atoms, 2 bands): from 2 s (44 irreducible k-points) to 2 s (280 irreducible k-points) on 4 vCPUs (AMD EPYC), summing to 6 s.", "Together these used 87 vCPU-minutes."]}}